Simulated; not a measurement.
{"formula": "BiSb2Te3", "space_group": "P-3m1", "property": "optical response and colour of a metal", "method": {"name": "r²SCAN+rVV10", "program": "dft", "known_error": "In our tests on 21 metals, its reflectance near 633 nm missed the measured one by 4 percentage points in the median, but by 19 to 28 in copper, TiN and AuAl₂, and in an earlier test by 38 in VN."}, "notes": ["The spectrum is that of independent particles, without local fields or spin–orbit coupling. The free electrons' damping isn't calculated, but taken as 0.1 eV. The transitions between bands are smeared by 0.1 eV, and their lifetimes, which would smooth peaks and dips, are left out.", "A reflectance is a flat surface's at normal incidence, and the colour is that of its mirror reflection in daylight. They and ε are means over polarisations. The film is free-standing and has that mean ε, and the sunlight is AM1.5G. The sphere is far smaller than the wavelength, and a value for a range is a mean over photon energy.", "Local fields would change ε most for light polarised perpendicular to its layers."], "caution": "Some of these results are doubtful; see the notes after them.", "structure": {"cell": {"a": 4.339, "c": 24.488}, "sites": [["Bi", "2d", "1/3", "2/3", 0.2088], ["Sb", "2c", 0, 0, 0.3725], ["Sb", "2d", "1/3", "2/3", 0.9691], ["Te", "2c", 0, 0, 0.1371], ["Te", "2d", "1/3", "2/3", 0.4403], ["Te", "2d", "1/3", "2/3", 0.7073]], "relaxed_in": "r²SCAN+rVV10", "starting_structure": "a calculated one from the Open Quantum Materials Database"}, "values": {"unscreened_plasma_energy_of_free_electrons_eV": null, "polarisation_of_plasmon_and_onset": "none, as they are those of the mean ε", "lowest_plasmon_eV": null, "interband_onset_eV": null, "reflectance_percent": {"450 nm": 75, "550 nm": 71, "633 nm": 69, "650 nm": 68}, "permittivity_at_633_nm": {"ε1": 6.8, "ε2": 60}, "interband_ε2": {"0.5 eV": 20, "0.75 eV": 19, "1 eV": 22, "1.25 eV": 31, "1.5 eV": 46, "2 eV": 60, "3 eV": 15, "5 eV": 2.8}, "colour_CIELAB": {"L*": 88, "a*": 0, "b*": -3, "C*": 3}, "sunlight_absorbed_by_an_opaque_piece_percent": 34, "daylight_through_a_10_nm_film_percent": 7, "width_of_hyperbolic_range_eV": 0.0, "absorption_of_a_small_sphere_in_water_um2_per_um3": {"400 to 700 nm": 6.6, "700 to 1350 nm": 1.6}, "mean_interband_ε2_from_800_to_2500_nm": 27}, "ground_state": {"method": "r²SCAN+rVV10", "program": "dft", "energy_above_hull_meV_per_atom": 8, "magnetic_order": "none"}, "notes_on_the_results": {"notes": ["In this method it is a semimetal, whose few free carriers depend on how the Fermi level is smeared. Their plasma energy comes out about 0.3 eV (0.4 across c and 0.2 along c), which is too rough to count as a value, and the plasmon gets none either.", "Up to 8 eV, the mean ε₂ of the transitions between bands has local peaks of 59 at 1.9 eV and 5.9 at 7.2 eV. It is already over 1 at 0.3 eV, the lowest energy that is looked at, so no onset is given.", "At 633 nm, by axis, ε is −4.8 + 56i across c and 30 + 67i along c. Depending on the polarisation, it reflects 70% across c and 68% along c, a contrast of 2 points.", "The absorption of a small sphere of it in water has no strong, clear peak between 0.5 and 5 eV, but rises to 195 μm² per μm³ by 5 eV. The sphere's plasmon needs ε₁ near −3.5 and a small ε₂.", "From 6.11 eV to 6.62 eV, ε₁ is negative for one polarisation and positive for another, and that is the widest of several such stretches. But to count as hyperbolic it has to be larger in size than ε₂ in both, and no such range is 0.05 eV wide. Within that stretch it comes nearest at 6.27 eV, where ε is −0.52 + 3.3i across c and 0.42 + 2.6i along c.", "The remaining notes are on the crystal's structure and ground state.", "The ground state's bands, in r²SCAN+rVV10, touch or overlap only slightly, and that functional can close a real gap.", "Spin–orbit coupling takes the ground state's density of states at the Fermi level from 0.02 to 0.04 per eV per atom."]}, "run_times": {"this_property": ["r²SCAN+rVV10 single point with independent-particle optics (12 atoms, 144 k-points, 107 empty bands): 36 min on 4 vCPUs (AMD EPYC)."]}}